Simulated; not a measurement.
{"formula": "ZrRuIrAl", "space_group": "F-43m", "property": "Mössbauer parameters", "of": {"nucleus": "193Ir"}, "method": {"name": "r²SCAN", "program": "dft", "known_error": "In our tests its isomer shifts missed 7 measured ones by 0.12 mm/s on average, of a range of 2.5, but none was in an alloy."}, "notes": ["The parameters are for atoms at rest. They are calculated with harder PAW data than usual. Velocities are for the γ ray of 73 keV.", "The isomer shift is against Ir metal, from the density at the nucleus by a straight line that is fitted to the measured shifts of 7 sites. So few sites make the known error itself unsure, and five of them are complex ions, which we calculated in salts of our own choice.", "The values leave out spin–orbit coupling.", "The remaining notes are on the crystal's structure and ground state.", "In an intermetallic compound, boride, carbide or silicide of a transition metal, the gap in r²SCAN can be too wide as well as too narrow."], "values": {"sites": {"Ir": {"isomer_shift_mm_per_s": 0.25, "quadrupole_splitting_mm_per_s": 0}}}, "structure": {"cell": {"a": 6.282}, "sites": [["Zr", "4a", 0, 0, 0], ["Ru", "4c", 0.25, 0.25, 0.25], ["Ir", "4d", 0.75, 0.75, 0.75], ["Al", "4b", 0.5, 0.5, 0.5]], "relaxed_in": "r²SCAN", "starting_structure": "a calculated one from the Open Quantum Materials Database"}, "ground_state": {"method": "r²SCAN", "program": "dft", "energy_above_hull_meV_per_atom": 0, "magnetic_order": "none"}, "notes_on_the_results": {"notes": ["By Löwdin's projections, Ir's d orbitals hold 8.02 electrons. These counts move charge from anions to cations, so they compare only between sites with like neighbours, and to about 0.03 electron."]}, "run_times": {"this_property": ["r²SCAN single point with electric field gradients (4 atoms, 9×9×9 k-mesh, 800 eV cutoff): 9 s on 4 vCPUs (AMD EPYC).", "r²SCAN single point (4 atoms, 9×9×9 k-mesh): 5 s on 4 vCPUs (AMD EPYC).", "Together these used 56 vCPU-seconds."]}}